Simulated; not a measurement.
{"formula": "KLaSi(CN2)4", "space_group": "P2_12_12", "property": "Seebeck coefficient against doping and temperature", "of": {"carriers": "electrons"}, "method": {"name": "Boltzmann equation at a constant relaxation time, on HSE06's bands with spin–orbit coupling, as our own script fitted them to its levels and r²SCAN's", "program": "The DFT code and BoltzTraP2 26.3.1", "known_error": "In our only tests with gaps over 1 eV in r²SCAN, on three oxides and TiCoSb, whose gaps reach 2.2 eV, it fell short of all 14 measured coefficients, typically by a third."}, "notes": ["BoltzTraP2 interpolated the bands from 190 k-points that symmetry leaves distinct, and misses further points near the edges by about 4 meV.", "Each mass is that of one parabolic band with as many electrons and the same conductivity or Seebeck coefficient.", "The values without an axis are for grains of all orientations side by side.", "While one sign of carrier conducts, the coefficient depends on how the relaxation time changes with energy, and not on its length. The second set of values has scattering in proportion to the density of states, which in doped crystals missed measurements by more, nearly always falling short, and sometimes had the wrong sign.", "The highest power factor is sought among the dopings of 10¹⁷ to 10²¹ per cm³ that give the coefficient the carriers' own sign, and leave the Fermi level within 0.5 eV of the gap.", "Doping only moves the Fermi level in the static crystal's bands, which is crude at 10²¹ per cm³. Phonon drag and polarons are left out, and whether the crystal can be so doped or so heated isn't calculated.", "The remaining notes are on the crystal's structure and ground state.", "The gap in r²SCAN is typically 20 to 30% too narrow, by our tests."], "structure": {"cell": {"a": 7.581, "b": 9.511, "c": 6.901}, "sites": [["K", "2a", 0, 0, 0.0812], ["La", "2b", 0, 0.5, 0.7409], ["Si", "2b", 0, 0.5, 0.2473], ["C", "4c", 0.1709, 0.2707, 0.3643], ["C", "4c", 0.2141, 0.7, 0.1258], ["N", "4c", 0.0999, 0.3873, 0.4059], ["N", "4c", 0.1365, 0.5858, 0.0873], ["N", "4c", 0.2106, 0.3073, 0.8462], ["N", "4c", 0.2364, 0.1604, 0.3291]], "relaxed_in": "r²SCAN", "starting_structure": "a calculated one from the Materials Project"}, "values": {"net_doping_per_cm3": [1e+18, 1e+19, 1e+20, 1e+21], "seebeck_coefficient_microvolt_per_K": {"300 K": [-643, -445, -255, -99], "600 K": [-729, -530, -333, -142], "900 K": [-759, -560, -362, -162]}, "seebeck_coefficient_with_scattering_by_density_of_states_microvolt_per_K": {"300 K": [-555, -359, -174, -68], "600 K": [-672, -475, -281, -114], "900 K": [-725, -527, -330, -142]}, "seebeck_coefficient_by_axis_microvolt_per_K": {"a": {"300 K": [-659, -462, -274, -114], "600 K": [-742, -543, -346, -148], "900 K": [-762, -564, -365, -161]}, "b": {"300 K": [-632, -434, -241, -79], "600 K": [-713, -514, -317, -129], "900 K": [-750, -552, -354, -158]}, "c": {"300 K": [-638, -441, -258, -123], "600 K": [-747, -549, -352, -162], "900 K": [-778, -579, -381, -181]}}, "conductivity_over_relaxation_time_1e18_per_ohm_m_s": {"300 K": [0.02, 0.2, 1.9, 15], "600 K": [0.015, 0.15, 1.5, 13], "900 K": [0.012, 0.12, 1.2, 11]}, "conductivity_over_relaxation_time_by_axis_1e18_per_ohm_m_s": {"a": {"300 K": [0.023, 0.22, 2.2, 21], "600 K": [0.02, 0.2, 1.9, 18], "900 K": [0.017, 0.17, 1.6, 15]}, "b": {"300 K": [0.032, 0.32, 3.1, 21], "600 K": [0.021, 0.21, 2.1, 17], "900 K": [0.016, 0.16, 1.6, 14]}, "c": {"300 K": [0.0056, 0.056, 0.52, 4.5], "600 K": [0.0046, 0.046, 0.46, 4.3], "900 K": [0.0041, 0.041, 0.4, 3.8]}}, "fermi_level_above_the_conduction_band_bottom_eV": {"300 K": [-0.12, -0.06, 0.0, 0.09], "600 K": [-0.32, -0.2, -0.08, 0.07], "900 K": [-0.53, -0.35, -0.17, 0.03]}, "conductivity_mass_in_electron_masses": {"300 K": [1.4, 1.4, 1.5, 1.8], "600 K": [1.8, 1.9, 1.9, 2.1], "900 K": [2.3, 2.3, 2.3, 2.6]}, "seebeck_mass_in_electron_masses": {"300 K": [3.2, 3.2, 3.3, 3.6], "600 K": [3.1, 3.1, 3.1, 2.8], "900 K": [2.6, 2.6, 2.6, 2.3]}, "highest_power_factor_over_relaxation_time_1e10_W_per_m_K2_s": {"300 K": 17, "600 K": 28, "900 K": 30}, "doping_at_that_power_factor_per_cm3": {"300 K": 5e+20, "600 K": 6e+20, "900 K": 7e+20}, "seebeck_coefficient_at_that_power_factor_microvolt_per_K": {"300 K": -146, "600 K": -180, "900 K": -193}, "gap_of_these_bands_eV": 5.23}, "ground_state": {"method": "r²SCAN", "program": "dft", "energy_above_hull_meV_per_atom": 27, "magnetic_order": "none"}, "notes_on_the_results": {"notes": ["The bands are r²SCAN's, corrected by a fit to HSE06's own levels at 59 k-points. Near the edges the fit misses a point that is left out of it by about 27 meV, on average.", "The bands have a gap of 5.23 eV, against a gap of 4.28 eV in r²SCAN with spin–orbit coupling. HSE06 places f bands only roughly, so these results would be unreliable if the narrow f bands of La lay near a band edge, which this calculation doesn't tell.", "Within 0.3 eV of their bottom, the conduction bands have minima at the zone-boundary point k = (0, 0.5, 0.5) (one valley, shared by 2 bands), at a point near k = (0, 0.08, 0) (2 valleys, in one spin–orbit branch, 0.03 eV higher), at a point near k = (0.4, 0, 0.48) (2 valleys, in one spin–orbit branch, 0.17 eV higher), at a point near k = (0.15, 0, 0) (2 valleys, in one spin–orbit branch, 0.23 eV higher) and further off at other points. Here k is in the reciprocal axes of the conventional cell. Near the conduction band's bottom the fit misses one of HSE06's own levels by 167 meV, so a valley there may be only the fit's, and the electrons' masses and coefficients may be well off. Valleys with a barrier of under 15 meV between them count as one. Where the coupling parts the spins, a valley that is named for a point may lie beside it."]}, "run_times": {"this_property": ["r²SCAN+SOC single point with band energies, 7 runs (30 atoms, 24 k-points): from 32 s (bands at 16 k-points) to 2.0 min (bands at 52 k-points) on 16 vCPUs, summing to 7.2 min.", "Gaussian-process model of a hybrid's correction to the bands, 5 runs: 2 to 5 s each on 4 vCPUs (AMD EPYC), summing to 17 s.", "HSE06+SOC single point with band energies, 4 runs (30 atoms, 8 k-points, light settings): from 3.6 min (bands at 18 k-points) to 11 min (bands at 12 k-points) on 32 vCPUs, summing to 28 min.", "BoltzTraP2, band interpolation and Boltzmann transport (30 atoms, 48 bands, 190 irreducible k-points): 9 s on 4 vCPUs (AMD EPYC).", "BoltzTraP2, band interpolation and search for valleys (30 atoms, 48 bands, 190 irreducible k-points): 3 s on 4 vCPUs (AMD EPYC).", "Together these used 17 vCPU-hours."]}}